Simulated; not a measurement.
{"formula": "Tb2Co3Si5", "space_group": "Ibam", "property": "magnetic moments under pressure", "method": {"name": "r²SCAN, from cells of slightly less and more volume with the shape and atoms relaxed, at 0 K", "program": "our DFT code", "known_error": "In our tests of r²SCAN on three strongly magnetic metals, the net moment's fall with pressure was within 12% of the measured one in two of them, but three times too small in YFe₂, and in 29 crystals whose d ln m/d ln V was 1 or more, another meta-GGA found no magnetic order in half, and typically differed by a factor of two in the rest; none of those tests used our PAW files with 4f in the core."}, "notes": ["The remaining notes are on the crystal's structure and ground state.", "Tb is calculated as trivalent, with its 4f electrons held in the core, so their moment and levels are left out. Its PAW file is pslibrary's, regenerated with an added f projector that was set by agreement with VASP.", "r²SCAN can give a metal moments that are too large, or that the real one lacks, and can choose the wrong order."], "caution": "Some of these results are doubtful; see the notes after them.", "values": {"log_moment_slope_with_log_volume": 3.48, "hydrostatic_bulk_modulus_GPa": 148}, "structure": {"cell": {"a": 9.458, "b": 11.229, "c": 5.541}, "sites": [["Tb", "8j", 0.2346, 0.3667, 0], ["Co", "4a", 0, 0, 0.25], ["Co", "8j", 0.1092, 0.6375, 0], ["Si", "4b", 0.5, 0, 0.25], ["Si", "8g", 0, 0.2289, 0.25], ["Si", "8j", 0.1559, 0.101, 0]], "relaxed_in": "r²SCAN", "starting_structure": "a calculated one from the Materials Project"}, "ground_state": {"method": "r²SCAN", "program": "our DFT code", "energy_above_hull_meV_per_atom": 0, "magnetic_order_without_4f_moments": "ferromagnetic"}, "notes_on_the_results": {"notes": ["With 2% less and more volume (steps of 0.02 in ln V), and the shape and atoms relaxed, in the same magnetic order, the pressure changes by +3.10 and −2.83 GPa, which is a bulk modulus of 148 GPa. Each 1% of volume changes a by 0.29%, b by 0.28% and c by 0.43%.", "The integral of the spin density's size, which is 0.10 μB per atom, changes by −6.94% when squeezed and by +6.96% when stretched, so d ln m/d ln V is 3.48. The net moment changes by −0.035 and +0.034 μB per formula unit.", "Its elastic constants didn't settle whether the structure is mechanically stable, and these results are for it with its symmetry kept."]}, "run_times": {"this_property": ["Our DFT code, r²SCAN relaxation in a fixed cell, 6 runs (20 atoms, 360 k-points, spin-polarised): from 55 s (2 steps) to 83 s (4 steps) on 16 vCPUs (AMD EPYC), summing to 6.6 min."]}}